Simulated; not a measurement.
{"formula": "P4O3S6", "space_group": "P2_1/m", "property": "band gap", "method": {"name": "HSE06, without phonons or spin–orbit coupling, but for the values that name the coupling", "program": "dft", "known_error": "In our tests on crystals of molecules or rare-gas atoms, HSE06's gap was 2 to 4.6 eV narrower than our G₀W₀'s and 3.8 narrower than one measured band gap, though 0.3 above one edge of absorption."}, "notes": ["Coordinates of k are in the reciprocal axes of the conventional cell."], "structure": {"cell": {"a": 6.554, "b": 12.172, "c": 7.035, "beta": 103.55}, "sites": [["P", "2e", 0.2022, 0.25, 0.31], ["P", "2e", 0.7121, 0.25, 0.5306], ["P", "4f", 0.319, 0.1287, 0.682], ["O", "2e", 0.2994, 0.25, 0.7707], ["O", "4f", 0.2003, 0.1473, 0.4553], ["S", "2e", 0.497, 0.25, 0.2508], ["S", "2e", 0.9768, 0.25, 0.0868], ["S", "4f", 0.2058, 0.0144, 0.8063], ["S", "4f", 0.366, 0.6102, 0.3167]], "relaxed_in": "r²SCAN+rVV10", "starting_structure": "a calculated one from the Materials Project"}, "values": {"band_gap_eV": 4.13, "gap_type": "direct", "valence_top_at": "zone-boundary point k = (0.5, 0, −0.5)", "conduction_bottom_at": "zone-boundary point k = (0.5, 0, −0.5)", "least_direct_gap_eV": 4.13, "band_gap_with_spin_orbit_eV": 4.13}, "ground_state": {"method": "r²SCAN+rVV10", "program": "dft", "energy_above_hull_meV_per_atom": 12, "band_gap_eV": 3.33, "magnetic_order": "none"}, "notes_on_the_results": {"notes": ["Spin–orbit coupling doesn't change the gap in r²SCAN on this structure, and so is taken not to change HSE06's."]}, "run_times": {"this_property": ["HSE06 single point with band energies (26 atoms, 12 k-points, bands at 6 k-points): 29 s on 16 vCPUs (AMD EPYC).", "r²SCAN single point, 2 runs (26 atoms): 9 s (18 k-points) and 40 s (90 k-points) on 4 vCPUs.", "r²SCAN single point with band energies, 4 runs (26 atoms, 18 k-points): from 15 s (bands at 10 k-points) to 38 s (bands at 33 k-points) on 4 vCPUs, summing to 1.8 min.", "r²SCAN+SOC single point with band energies (26 atoms, 18 k-points, with a search for the band edges over many further k-points): 17 s on 16 vCPUs (AMD EPYC).", "Together these used 23 vCPU-minutes.", "Of these, the runs added for a study of the band edges with spin–orbit coupling (methods run: r²SCAN, r²SCAN+SOC) used 15 vCPU-minutes.", "A calculation may also rest on runs that weren't added for it."]}}